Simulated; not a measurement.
{"formula": "BaLa2VO5", "space_group": "Immm", "property": "Bader charges", "method": {"name": "r²SCAN+U (U = 1 eV on V), with Bader's analysis of the density", "program": "our DFT code", "known_error": "In our tests on over 100 crystals, our DFT code's and VASP's mean charges of an element differed by 0.01 e in the median, and by about 0.3 e at most, in perchlorates, where our DFT code's match a calculation with all the electrons."}, "notes": ["A Bader charge is not an oxidation state: in a salt it's usually smaller, and in an alloy it also counts how the atoms share the space.", "Our own script averages the atoms' charges, and gives any maximum of the density on a bond between two like atoms of a non-metal or metalloid to those atoms.", "The remaining notes are on the crystal's structure and ground state.", "In our tests on oxides, the gap in r²SCAN with a U missed measured ones by 0.5 eV on average, and was about as often too wide as too narrow.", "r²SCAN+U can choose the wrong magnetic order, or give one to a crystal that really has none."], "caution": "The crystal's structure or ground state is in some doubt; see the notes after the results.", "structure": {"cell": {"a": 3.982, "b": 6.013, "c": 11.776}, "sites": [["Ba", "2a", 0, 0, 0], ["La", "4j", 0.5, 0, 0.2957], ["V", "2c", 0.5, 0.5, 0], ["O", "2d", 0.5, 0, 0.5], ["O", "8l", 0, 0.2391, 0.3593]], "relaxed_in": "r²SCAN+U (U = 1 eV on V)", "starting_structure": "a calculated one from the Open Quantum Materials Database"}, "values": {"mean_charges_e": {"Ba": 1.53, "La": 2.0, "V": 1.56, "O": -1.42}, "mean_basin_volumes_Å3": {"Ba": 24.9, "La": 18.6, "V": 9.2, "O": 13.9}}, "ground_state": {"method": "r²SCAN+U", "program": "our DFT code", "energy_above_hull_meV_per_atom": 24, "magnetic_order": "antiferromagnetic"}, "notes_on_the_results": {"notes": ["The remaining notes are on the crystal's structure and ground state.", "The lowest calculated mixture of competing phases rests on the fitted energy of V, with which that metal's compounds are usually off by 0.1 eV for each of its atoms, and seldom by over 0.3. Alloys and other metal-rich compounds of V are left out in r²SCAN+U, and one of them might lower the mixture."]}, "run_times": {"this_property": ["Our DFT code, r²SCAN+U single point with Bader charges (18 atoms, 240 k-points, spin-polarised): 49 s on 16 vCPUs (AMD EPYC)."]}}